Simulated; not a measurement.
{"formula": "SiI4", "space_group": "Pa-3", "property": "relaxed structure and ground state", "method": {"name": "vdW-DF2", "program": "VASP 6.6.1", "in_general": "The crystal is relaxed with density functional theory in VASP, a plane-wave PAW code, using vdW-DF2, a nonlocal van der Waals functional, with spin. DFT starts from a learned potential's guess (PET-MAD or PET-OMat) where that lies near the starting structure, and from the starting structure too where the guess goes far. A few collinear magnetic orders are tried wherever a moment survives, and the relaxation keeps the starting symmetry unless such an order lowers it. All this is at 0 K, for perfectly ordered crystals, without zero-point energy, spin–orbit coupling or a Hubbard U. VASP gives the energies, forces and stresses, and our own optimiser moves the atoms and the cell, with the stress corrected for the finite cutoff.", "caveats": ["Spin–orbit coupling, which is left out, may narrow this gap. In our tests on 207 iodides, pooled over methods from PBE and r²SCAN to hybrids and G₀W₀, it took 0.2 eV off the gap in the median, and up to 0.5."]}, "structure": {"cell": {"a": 12.305}, "sites": [["Si", "8c", 0.1304, 0.1304, 0.1304], ["I", "8c", 0.2481, 0.2481, 0.2481], ["I", "24d", 0.0069, 0.2491, 0.0183]], "relaxed_in": "vdW-DF2", "starting_structure": "a measured one from the Crystallography Open Database", "before_relaxation": {"space_group": "Pa-3", "cell": {"a": 11.98}, "sites": [["Si", "8c", 0.1307, 0.1307, 0.1307], ["I", "8c", 0.2471, 0.2471, 0.2471], ["I", "24d", 0.0081, 0.248, 0.02]]}}, "values": {"volume_Å3_per_atom": 46.58, "density_g_per_cm3": 3.82, "formation_energy_eV_per_atom": -0.314, "band_gap_eV": 2.24, "least_direct_gap_eV": 2.24, "magnetic_order": "none"}, "measured": ["Measured at an unlisted temperature: a = 11.980 Å (Monatshefte für Chemie 131, 813, 2000; COD 1525681). The relaxed volume is 8.4% larger. In the measured cell, the relaxed fractional coordinates put every atom within 0.03 Å of its measured place."], "notes_on_the_results": {"notes": ["Relaxed SiI₄: space group Pa-3, 40 atoms in the primitive cell, 46.58 Å³ per atom, 3.82 g/cm³", "Neighbours: Si has 4 I (1 at 2.51 and 3 at 2.52 Å) [SiI₄ tetrahedron]. I1 has 1 Si at 2.51 Å. I2 has 1 Si at 2.52 Å.", "The strongest bonds, judged by their lengths, form separate SiI₄ groups, and the shortest contact between those is I–I at 4.28 Å.", "Formation energy: −0.314 eV per atom, from Si (space group Fd-3m) and solid I₂ (space group Cmce).", "Magnetism: no moments survive from a start with parallel spins.", "Band gap (vdW-DF2): 2.24 eV, direct, at Γ. Spin–orbit coupling, which is left out, may narrow this gap. In our tests on 207 iodides, pooled over methods from PBE and r²SCAN to hybrids and G₀W₀, it took 0.2 eV off the gap in the median, and up to 0.5."]}, "run_times": {"this_calculation": ["VASP, vdW-DF2 single point (40 atoms, 4 k-points, spin-polarised, light settings): 3.0 min on 32 vCPUs (Intel Xeon).", "The learned potential PET-OMat, finite-difference Hessian to precondition DFT's relaxation, 2 runs (40 atoms): 8 s each on 4 vCPUs (Intel Xeon).", "VASP, vdW-DF2 relaxation, 2 runs (40 atoms): 10 min (3×3×3 k-mesh, 3 steps) and 11 min (4 k-points, 4 steps) on 32 vCPUs.", "VASP, vdW-DF2 single point with band energies (40 atoms, 2×2×2 k-mesh, bands at 8 k-points): 4.9 min on 32 vCPUs (Intel Xeon).", "Together these used 16 vCPU-hours."]}}